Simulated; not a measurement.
{"property": "hyperfine couplings of a paramagnetic defect, as ESR and ENDOR would see them", "host": "diamond", "formula": "C", "defect": "As on a site of C next to Be on a site of C", "symbol": "As_C–Be_C", "charge": 0, "spin_S": "1/2", "method": "Every coupling is calculated by DFT, and not measured, in the plane-wave PAW program VASP 6.6.1 (a patched build), with the tensors as in Szász, Hornos, Marsman and Gali (Phys. Rev. B 88, 075202). Each is under its method's name: the screened hybrid HSE06; DD-PBE0, an unscreened hybrid with a share of 1/ε∞ = 0.173 of exact exchange (with ε∞ from r²SCAN in our DFT code); the meta-GGA r²SCAN; or the GGA PBEsol. With less exact exchange a trapped carrier tends to spread further. The cell has 216 sites, on r²SCAN's lattice from our DFT code, with the Γ point alone, a cutoff of 400 eV and the PAW files As_GW, Be_sv and C. The starting structure and the spin came from an earlier search over sites, shapes and spins, in r²SCAN and HSE06 in our DFT code. HSE06 relaxed it at that spin, aiming at forces under 0.05 eV/Å. Each method was then made self-consistent at that one structure and spin, from HSE06's orbitals. The contact term includes VASP's perturbative term for the core's polarisation at C, which VASP finds with a GGA's potential in every method. It leaves out the frozen core's polarisation at As. The calculation is scalar-relativistic, with no spin–orbit coupling, and so has no g shift and no orbital term. It has no vibrations either. Nuclear spins, moments and abundances are from EasySpin's table, after Stone (IAEA INDC(NDS)-0658 and 0650).", "lab_check": "For nuclei other than transition-metal guests' own, the method passed its check against 73 measured couplings of 45 centres: HSE06's median error in a coupling's size was 7%, with 65 within 30%. DD-PBE0's was 7%, r²SCAN's 10% and PBEsol's 19%. HSE06's median error in 16 measured quadrupole couplings' sizes was 8%, and 58 of 71 centres had the point group of their source's model. Signs weren't checked, and many of the measured values were read from abstracts or from others' tables. Another 8 measured centres have no finished calculation.", "known_error": "In tests in HSE06 on a few centres, the largest coupling of the atom with the most spin changed by up to 7% in a cell twice as large (5 centres, in SiC, AlN, Si₃N₄ and HfO₂), by up to 3% with a higher cutoff and finer grids (9 centres), and by under 1% when relaxed further (10). In the first two of those tests, weaker couplings changed by up to 11% and 6%. All of those were at the Γ point. For five more centres in smaller cells of InGaZnO₄, In₂O₃ and ZnO, three of them at a mean-value point, the higher cutoff and finer grids changed none by over 4%. In narrower gaps the spin reaches further, and the errors are larger: for Se⁺ in Si, in PBEsol, 512 sites on a mesh changed the nearest Si's coupling by about 20%, and a weaker one by over a factor of two. Each PAW file was tested on a few small radicals or free ions, against all-electron X2C in PySCF in the same functional, with the coupling's operator by our own code. Each isotope below has VASP's error in a for the worst test with s-like spin, and for the worst with pure p or d spin, whose a comes from polarisation alone, where there was such a test. Those errors are percentages of the all-electron HSE06 value, and a positive one lies on the side away from zero. With p or d spin, much of r²SCAN's and PBEsol's difference from HSE06 in a is this error in the core's treatment, so b and the atoms' spins compare the functionals more fairly. The field gradients weren't tested in that way. Quadrupole couplings of B, Zn, Ga, Ge and In may be somewhat off. Searching 61 defects again, with three times the random moves, found a lower state at 7 of their 183 stable charges (4%).", "definitions": "Couplings are for H = S·A·I, with the state's whole spin S, and include the sign of the isotope's magnetic moment. The isotropic part a is the contact term. The axial part b is half of the dipolar principal value of largest size, so an axial tensor has a + 2b along its axis and a − b across it. At g = 2, 28.0 MHz splits a line by 1 mT. Vzz is the electric field gradient's principal value of largest size, and η is |Vxx − Vyy|/|Vzz|. In the methods other than HSE06, b and Vzz are from the principal values whose axes lie nearest to HSE06's. An atom's spin is the net spin, in electrons, of all the space that is nearer to it than to any other atom, so a vacancy's is shared among its neighbours. The parts by angular momentum are those within its PAW sphere, which misses much of a diffuse orbital and can take in some of a neighbour's. Places are in Å from the defect's middle. They and the axes are in the Cartesian frame of the primitive cell below. A small v is a vacancy.", "notes": ["The quadrupole coupling of Be may be somewhat too large, through its PAW file.", "In r²SCAN the a of Be is a little rough. "], "structure_in_HSE06": {"in_words": "One As lies on a 4-fold site of C, with 3 C at 1.80 Å and 1 Be at 1.89 Å. One Be lies 0.53 Å from a 4-fold site of C, with 3 C at 1.62 Å and 1 As at 1.89 Å. Those two atoms are 1.89 Å apart.", "atoms_as_element_x_y_z_spin": ["As 0.54 -0.54 0.54 0.23", "Be -0.54 0.54 -0.54 0.13", "C 0.77 1.21 -1.21 0.10", "C -1.21 1.21 0.77 0.10", "C -1.21 -0.77 -1.21 0.10", "C 1.64 0.37 1.65 0.02", "C -0.37 -1.65 1.65 0.02", "C 1.65 -1.65 -0.37 0.02", "C -2.04 0.22 -2.04 0.03", "C -0.22 2.04 -2.04 0.03", "C -2.04 2.04 -0.21 0.03"]}, "spin_on_all_atoms_by_element": {"HSE06": {"As": 0.23, "Be": 0.13, "C": 0.64}, "DD-PBE0": {"As": 0.22, "Be": 0.13, "C": 0.65}, "r²SCAN": {"As": 0.22, "Be": 0.12, "C": 0.67}, "PBEsol": {"As": 0.2, "Be": 0.12, "C": 0.67}}, "isotopes": {"⁷⁵As": {"I": "3/2", "γ/2π_MHz/T": 7.315, "Q_barn": 0.314, "natural_abundance_percent": 100.0, "tests_on_radicals": {"with s-like spin": {"all_electron_a_in_HSE06_MHz": 1127, "VASP's_error_percent": {"HSE06": 2, "r²SCAN": -3, "PBEsol": 3}}, "with pure p spin": {"all_electron_a_in_HSE06_MHz": -25.0, "VASP's_error_percent": {"HSE06": 43, "r²SCAN": 218, "PBEsol": -30}}, "VASP's_error_in_b_in_HSE06_percent": 1}}, "⁹Be": {"I": "3/2", "γ/2π_MHz/T": -5.983, "Q_barn": 0.0529, "natural_abundance_percent": 100.0, "tests_on_radicals": {"with s-like spin": {"all_electron_a_in_HSE06_MHz": -180, "VASP's_error_percent": {"HSE06": 0, "r²SCAN": -8, "PBEsol": 1}}, "VASP's_error_in_b_in_HSE06_percent": -4}}, "¹³C": {"I": "1/2", "γ/2π_MHz/T": 10.708, "natural_abundance_percent": 1.07, "tests_on_radicals": {"with s-like spin": {"all_electron_a_in_HSE06_MHz": 288, "VASP's_error_percent": {"HSE06": 1, "r²SCAN": 9, "PBEsol": 5}}, "with pure p spin": {"all_electron_a_in_HSE06_MHz": 83.2, "VASP's_error_percent": {"HSE06": 5, "r²SCAN": 40, "PBEsol": 19}}, "VASP's_error_in_b_in_HSE06_percent": 3}}}, "about_the_shells": "No symmetry was imposed on the runs. The approximate point group has those of the crystal's operations that keep the nearby atoms within 0.07 Å (0.2 Å in a flexible network, if its bonds match), and the main spins and their couplings within 15%, in HSE06 or on a mesh if one was run. Spins and tensors are averaged over it, since the supercell and its k-point often have less symmetry than the defect. Where they split like nuclei by more than that, the group found is too low. A shell is the nuclei of one element that lie about as far from the defect's middle and whose principal values match within about 5% of the largest, by symmetry or by chance. Its values are their mean, and its place, neighbours and axis are those of one of them. Only the defect's own atoms, those with the most spin and the most strongly coupled are given, and none that lies nearly as close to the defect's image in the next cell. The values are for one frozen structure, whose spin can be gathered on fewer atoms than ESR finds. A real centre that hops or tunnels between like distortions shows their average, and one on another of the host's sites may differ.", "approximate_point_group": "C3v", "shells": [{"nucleus": "⁷⁵As", "count": 1, "role": "the defect's own and the one with the most spin in HSE06", "place_Å": "0.54 -0.54 0.54", "neighbours": "3 C at 1.80 Å and 1 Be at 1.89 Å", "spin_on_each_atom": {"HSE06": 0.23, "DD-PBE0": 0.222, "r²SCAN": 0.219, "PBEsol": 0.199}, "spin_in_its_sphere_in_HSE06": {"s": 0.067, "p": 0.173, "d": -0.003}, "isotropic_a_MHz": {"HSE06": 1587, "DD-PBE0": 1527, "r²SCAN": 1531, "PBEsol": 1376}, "axial_b_MHz": {"HSE06": 125, "DD-PBE0": 121, "r²SCAN": 118, "PBEsol": 106}, "principal_values_in_HSE06_MHz": [1838, 1461, 1461], "axis_of_b_in_HSE06": "0.58 -0.58 0.58", "quadrupole_coupling_eQVzz/h_MHz": {"HSE06": -73.4, "DD-PBE0": -74.7, "r²SCAN": -84.6, "PBEsol": -77.5}, "η_in_HSE06": 0.0}, {"nucleus": "⁹Be", "count": 1, "role": "the defect's own", "place_Å": "-0.54 0.54 -0.54", "from_the_nearest_atom_with_the_most_spin_Å": 1.89, "neighbours": "3 C at 1.62 Å and 1 As at 1.89 Å", "spin_on_each_atom": {"HSE06": 0.127, "DD-PBE0": 0.128, "r²SCAN": 0.115, "PBEsol": 0.125}, "spin_in_its_sphere_in_HSE06": {"s": 0.033, "p": 0.058}, "isotropic_a_MHz": {"HSE06": -52.4, "DD-PBE0": -53.0, "r²SCAN": -48.1, "PBEsol": -53.0}, "axial_b_MHz": {"HSE06": -1.47, "DD-PBE0": -1.45, "r²SCAN": -1.18, "PBEsol": -1.36}, "principal_values_in_HSE06_MHz": [-55.4, -51.0, -51.0], "axis_of_b_in_HSE06": "-0.58 0.58 -0.58", "quadrupole_coupling_eQVzz/h_MHz": {"HSE06": 2.2, "DD-PBE0": 2.17, "r²SCAN": 2.11, "PBEsol": 2.08}, "η_in_HSE06": 0.0}, {"nucleus": "¹³C", "count": 3, "place_Å": "-1.21 -0.77 -1.21", "from_the_nearest_atom_with_the_most_spin_Å": 2.49, "neighbours": "3 C at 1.51 to 1.54 Å and 1 Be at 1.62 Å", "spin_on_each_atom": {"HSE06": 0.103, "DD-PBE0": 0.102, "r²SCAN": 0.104, "PBEsol": 0.097}, "spin_in_its_sphere_in_HSE06": {"s": 0.007, "p": 0.07}, "isotropic_a_MHz": {"HSE06": 33.8, "DD-PBE0": 30.7, "r²SCAN": 37.6, "PBEsol": 23.1}, "core's_part_of_a_in_HSE06_MHz": -14.8, "axial_b_MHz": {"HSE06": 13.2, "DD-PBE0": 13.0, "r²SCAN": 13.8, "PBEsol": 12.1}, "principal_values_in_HSE06_MHz": [60.2, 20.6, 20.5], "axis_of_b_in_HSE06": "0.65 0.39 0.65"}, {"nucleus": "¹³C", "count": 3, "place_Å": "-2.04 0.22 -2.04", "from_the_nearest_atom_with_the_most_spin_Å": 3.73, "neighbours": "4 C at 1.53 to 1.56 Å", "spin_on_each_atom": {"HSE06": 0.027, "DD-PBE0": 0.028, "r²SCAN": 0.027, "PBEsol": 0.029}, "spin_in_its_sphere_in_HSE06": {"s": 0.002, "p": 0.014}, "isotropic_a_MHz": {"HSE06": 11.6, "DD-PBE0": 11.4, "r²SCAN": 12.0, "PBEsol": 10.6}, "core's_part_of_a_in_HSE06_MHz": -3.02, "axial_b_MHz": {"HSE06": 3.74, "DD-PBE0": 3.74, "r²SCAN": 3.9, "PBEsol": 3.66}, "principal_values_in_HSE06_MHz": [19.1, 8.12, 7.69], "axis_of_b_in_HSE06": "0.61 -0.51 0.61"}, {"nucleus": "¹³C", "count": 3, "place_Å": "-2.93 -0.66 -2.93", "from_the_nearest_atom_with_the_most_spin_Å": 4.91, "neighbours": "4 C at 1.53 to 1.54 Å", "spin_on_each_atom": {"HSE06": 0.016, "DD-PBE0": 0.016, "r²SCAN": 0.017, "PBEsol": 0.017}, "spin_in_its_sphere_in_HSE06": {"s": 0.002, "p": 0.01}, "isotropic_a_MHz": {"HSE06": 13.9, "DD-PBE0": 13.7, "r²SCAN": 14.8, "PBEsol": 12.9}, "core's_part_of_a_in_HSE06_MHz": -1.82, "axial_b_MHz": {"HSE06": 2.19, "DD-PBE0": 2.19, "r²SCAN": 2.3, "PBEsol": 2.15}, "principal_values_in_HSE06_MHz": [18.3, 11.8, 11.6], "axis_of_b_in_HSE06": "0.64 0.44 0.64"}, {"nucleus": "¹³C", "count": 3, "place_Å": "1.65 -1.65 -0.37", "from_the_nearest_atom_with_the_most_spin_Å": 1.8, "neighbours": "3 C at 1.52 Å and 1 As at 1.80 Å", "spin_on_each_atom": {"HSE06": 0.021, "DD-PBE0": 0.021, "r²SCAN": 0.02, "PBEsol": 0.022}, "spin_in_its_sphere_in_HSE06": {"s": 0.001, "p": 0.01}, "isotropic_a_MHz": {"HSE06": 7.24, "DD-PBE0": 7.41, "r²SCAN": 8.27, "PBEsol": 7.62}, "core's_part_of_a_in_HSE06_MHz": -2.17, "axial_b_MHz": {"HSE06": 2.82, "DD-PBE0": 2.85, "r²SCAN": 2.86, "PBEsol": 2.84}, "principal_values_in_HSE06_MHz": [12.9, 4.56, 4.27], "axis_of_b_in_HSE06": "0.70 -0.70 -0.12"}, {"nucleus": "¹³C", "count": 3, "place_Å": "2.46 -2.46 0.64", "from_the_nearest_atom_with_the_most_spin_Å": 2.71, "neighbours": "4 C at 1.52 to 1.55 Å", "spin_on_each_atom": {"HSE06": 0.014, "DD-PBE0": 0.014, "r²SCAN": 0.015, "PBEsol": 0.015}, "spin_in_its_sphere_in_HSE06": {"s": 0.001, "p": 0.009}, "isotropic_a_MHz": {"HSE06": 8.16, "DD-PBE0": 7.8, "r²SCAN": 9.12, "PBEsol": 6.74}, "core's_part_of_a_in_HSE06_MHz": -1.94, "axial_b_MHz": {"HSE06": 2.05, "DD-PBE0": 2.05, "r²SCAN": 2.2, "PBEsol": 2.03}, "principal_values_in_HSE06_MHz": [12.3, 6.15, 6.06], "axis_of_b_in_HSE06": "-0.61 0.61 -0.51"}, {"nucleus": "¹³C", "count": 3, "place_Å": "-0.23 3.81 -3.81", "from_the_nearest_atom_with_the_most_spin_Å": 6.2, "neighbours": "4 C at 1.53 to 1.54 Å", "spin_on_each_atom": {"HSE06": 0.006, "DD-PBE0": 0.006, "r²SCAN": 0.007, "PBEsol": 0.007}, "spin_in_its_sphere_in_HSE06": {"s": 0.001, "p": 0.004}, "isotropic_a_MHz": {"HSE06": 4.76, "DD-PBE0": 4.74, "r²SCAN": 5.61, "PBEsol": 4.8}, "core's_part_of_a_in_HSE06_MHz": -0.77, "axial_b_MHz": {"HSE06": 0.91, "DD-PBE0": 0.92, "r²SCAN": 1.04, "PBEsol": 0.98}, "principal_values_in_HSE06_MHz": [6.57, 3.88, 3.83], "axis_of_b_in_HSE06": "-0.36 0.66 -0.66"}], "agreement_between_methods": {"about": "Each is against HSE06. The overlap is 1 − Σ|s − s′|/Σ(|s| + |s′|) over all atoms, and is 1 where their spins are the same. The counts and the mean are over the shells above that have a principal value of 5 MHz or more in HSE06, and the mean is of the changes' sizes, in the principal value whose axis lies nearest to that of HSE06's largest.", "DD-PBE0": {"overlap_of_the_atoms'_spins": 0.99, "shells_with_the_same_sign_of_a": "8 of 8", "same_strongest_shell": true, "mean_change_in_the_largest_principal_value_percent": 2}, "r²SCAN": {"overlap_of_the_atoms'_spins": 0.97, "shells_with_the_same_sign_of_a": "8 of 8", "same_strongest_shell": true, "mean_change_in_the_largest_principal_value_percent": 8}, "PBEsol": {"overlap_of_the_atoms'_spins": 0.95, "shells_with_the_same_sign_of_a": "8 of 8", "same_strongest_shell": true, "mean_change_in_the_largest_principal_value_percent": 8}}, "host_crystal": {"space_group": "Fd-3m", "primitive_cell_Å": ["0.0000 1.7799 -1.7799", "-1.7799 -1.7799 0.0000", "0.0000 1.7799 1.7799"], "supercell_matrix": [[-3, 0, 3], [-3, 0, -3], [-3, -6, -3]], "nearest_image_Å": 10.7}, "run_times": ["a rough start in PBEsol or PBEsol+U, an HSE06 relaxation, and the couplings in HSE06 and then in the three other methods, in VASP (216 atoms): 3,054 s on 16 vCPUs (Intel Xeon)."]}